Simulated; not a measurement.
{"formula": "Nb4GaC2", "space_group": "R-3m", "property": "electron–phonon coupling and superconductivity", "method": {"name": "Harmonic phonons and their coupling to the electrons by linear response in r²SCAN, without spin–orbit coupling, and then the isotropic Eliashberg equations, with an assumed μ* of 0.13, the conventional value (arXiv:cond-mat/9604124), which we take at the phonons' root mean square energy", "program": "dft", "known_error": "In our tests on 39 superconductors it gave 0.3 to 5.5 times the measured transition temperature, and typically 1.3 times, on 20 its λ was typically 1.5 times the value inferred from experiment, and a few metals that hardly superconduct, or don't, got transitions of up to 12 K."}, "notes": ["The mesh of phonons stands for a supercell 13 Å wide. The electrons' smearing of 0.4 eV, with which the phonons were calculated, can hide a weak charge-density wave. For the sums over the Fermi surface, the phonons and their coupling were interpolated onto a much denser mesh.", "Our own script gets the gap at 0 K, which is Δ and not 2Δ, from the isotropic transition by Mitrović's fit, the coherence length from that gap, and the penetration depth from λ and the plasma energy, as means over directions for a crystal without defects."], "caution": "Some of these results are doubtful; see the notes after them.", "structure": {"cell": {"a": 3.139, "c": 35.344}, "sites": [["Nb", "6c", 0, 0, 0.1311], ["Nb", "6c", 0, 0, 0.2715], ["Ga", "3a", 0, 0, 0], ["C", "6c", 0, 0, 0.4301]], "relaxed_in": "r²SCAN", "starting_structure": "a calculated one from the Alexandria database"}, "values": {"electron_phonon_coupling_lambda": 0.46, "lambda_by_the_element_that_moves": {"Nb": 0.3, "Ga": 0.1, "C": 0.06}, "three_lowest_branches_share_of_lambda_percent": 27, "most_strongly_coupled_share_of_the_zone_that_gives_half_of_lambda_percent": 41, "superconducting_temperature_K": 0.91, "superconducting_temperature_at_other_mu_star_K": {"0.10": 1.7, "0.16": 0.41}, "superconducting_temperature_anisotropic_K": 1.0, "superconducting_temperature_by_mcmillans_formula_K": 1.1, "superconducting_temperature_by_allen_and_dynes_formula_K": 1.1, "superconducting_gap_meV": 0.14, "gap_spread_percent": 50, "london_penetration_depth_nm": 54, "coherence_length_nm": 510, "sommerfeld_coefficient_with_phonon_enhancement_mJ_per_K2_per_mol_of_formula_units": 11, "states_of_both_spins_at_fermi_level_per_eV_per_atom": 0.45, "plasma_energy_eV": 4.4, "root_mean_square_fermi_speed_1e6_m_per_s": 0.49, "coupling_weighted_logarithmic_mean_phonon_energy_meV": 21, "coupling_weighted_root_mean_square_phonon_energy_meV": 32, "lambda_times_mean_square_phonon_energy_meV2": 480, "phonon_energy_below_which_half_of_lambda_lies_meV": 22, "highest_phonon_energy_meV": 79}, "ground_state": {"method": "r²SCAN", "program": "dft", "energy_above_hull_meV_per_atom": 71, "magnetic_order": "none"}, "notes_on_the_results": {"notes": ["The anisotropic transition temperature is from equations that let the gap vary over the Fermi surface, and follow the density of states away from the Fermi level. At a quarter of that temperature, the middle 90% of the states at the Fermi level have gaps of 0.12 to 0.20 meV, a spread of 50% of their mean.", "With an eighth of the points on the mesh for the Fermi surface, λ comes out within 1%, and the transition within 0.1 K. The full mesh's density of states is within 3% of the converged one. The phonons' own mesh wasn't refined. At q = (0, 0, 1.5) and q = (0.5, 0, 0.5) in the reciprocal axes of the cell that is given, where a distortion would double the primitive cell, the phonons are merely interpolated, so an instability there could be missed."]}, "run_times": {"this_property": ["r²SCAN single point, 2 runs (7 atoms): 6 s (121 k-points) and 16 s (1,024 k-points) on 4 vCPUs (Intel Xeon).", "r²SCAN relaxation (7 atoms, 432 k-points, 4 steps): 23 s on 4 vCPUs (Intel Xeon).", "r²SCAN DFPT electron–phonon coupling with its ground state, Boltzmann resistivity and Eliashberg equations (7 atoms, 432 k-points, 16-point q-mesh, 8,192-point fine k- and q-mesh): 24 min on 60 vCPUs (Intel Xeon).", "Together these used 24 vCPU-hours."]}}